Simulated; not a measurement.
{"formula": "Ba2MgAg3Zn4", "space_group": "P-4m2", "property": "Bader charges", "method": {"name": "r²SCAN, with Bader's analysis of the density", "program": "our DFT code", "known_error": "In our tests on over 100 crystals, our DFT code's and VASP's mean charges of an element differed by 0.01 e in the median, and by about 0.3 e at most, in perchlorates, where our DFT code's match a calculation with all the electrons."}, "notes": ["Sites are numbered by element in the order of the structure's list, and are given only where an element's atoms differ by 0.05 e or more.", "A Bader charge is not an oxidation state: in a salt it's usually smaller, and in an alloy it also counts how the atoms share the space.", "Our own script averages the atoms' charges, and gives any maximum of the density on a bond between two like atoms of a non-metal or metalloid to those atoms.", "Electrons between the atoms, as in an electride, count as an atom's unless the density has a maximum there."], "structure": {"cell": {"a": 4.51, "c": 11.689}, "sites": [["Ba", "2g", 0, 0.5, 0.26], ["Mg", "1a", 0, 0, 0], ["Ag", "1b", 0.5, 0.5, 0], ["Ag", "2g", 0, 0.5, 0.6225], ["Zn", "1c", 0.5, 0.5, 0.5], ["Zn", "1d", 0, 0, 0.5], ["Zn", "2g", 0, 0.5, 0.8612]], "relaxed_in": "r²SCAN", "starting_structure": "a calculated one from the Alexandria database"}, "values": {"mean_charges_e": {"Ba": 1.23, "Mg": 1.28, "Ag": -0.74, "Zn": -0.38}, "charges_of_unlike_sites_e": {"Ag1": -0.83, "Ag2": -0.7, "Zn1": 0.0, "Zn2": 0.02, "Zn3": -0.76}, "mean_basin_volumes_Å3": {"Ba": 27.7, "Mg": 10.0, "Ag": 26.9, "Zn": 22.9}}, "ground_state": {"method": "r²SCAN", "program": "our DFT code", "energy_above_hull_meV_per_atom": 85, "magnetic_order": "none"}, "run_times": {"this_property": ["Our DFT code, r²SCAN single point with Bader charges (10 atoms, 384 k-points): 38 s on 4 vCPUs (AMD EPYC)."]}}